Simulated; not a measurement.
{"formula": "Ba3Sn2P4", "space_group": "P2_1/c", "property": "point defect", "of": {"defect": "Ba vacancy", "site": ["Ba", "4e", 0.233, 0.0614, 0.5481]}, "method": {"name": "HSE06 supercell at one k-point, with the atoms held where r²SCAN+rVV10 left them after a search in PBEsol, and corrected for its size", "program": "VASP 6.6.1, with our DFT code for the band gap and the permittivities, and pydefect 0.10.1 for the correction"}, "notes": ["Charges from +2 to −2 were calculated, in a supercell of 108 atoms whose images lie 13.1 Å apart. There, at one mean-value k-point, away from Γ, VASP relaxed 20 defect structures with PBEsol, and then, with r²SCAN+rVV10, the best at each charge that the defect held. A relaxation stops, often at its first step in the second functional, once it is predicted to gain under 4 meV more in the first or 8 meV in the second, and that gain is counted. One that runs out of steps may have up to 50 meV left. The size correction (after Kumagai and Oba) uses a static permittivity of 16.8 to 18.2 by axis. Of three sites it is on the one that is lowest at a charge of 0, by 0.12 and 0.20 eV in PBEsol. Its other charges were started only there, and on another site its levels may differ.", "VASP then ran HSE06 on four of the defect's structures and on the perfect cell, with the atoms held. Those are the states that were stable in r²SCAN or might become so, and the hybrid hasn't tested any other charge. The valence-band top is the perfect cell's highest level, moved by r²SCAN's step from its k-point to the true top, and the gap of 1.3 eV is HSE06's by our DFT code. These values leave out spin–orbit coupling, which hardly changes the ground state's gap.", "Only the nearest neighbours are listed, so longer bonds may be left out."], "caution": "Some of these results are doubtful; see the notes after them.", "structure": {"cell": {"a": 7.906, "b": 19.331, "c": 7.878, "beta": 112.82}, "sites": [["Ba", "4e", 0.1813, 0.1955, 0.0515], ["Ba", "4e", 0.233, 0.0614, 0.5481], ["Ba", "4e", 0.2968, 0.688, 0.9302], ["Sn", "4e", 0.2276, 0.5055, 0.5542], ["Sn", "4e", 0.3542, 0.6203, 0.413], ["P", "4e", 0.0268, 0.5571, 0.7099], ["P", "4e", 0.0694, 0.6793, 0.1989], ["P", "4e", 0.4421, 0.1897, 0.8166], ["P", "4e", 0.4688, 0.072, 0.2811]], "relaxed_in": "r²SCAN+rVV10", "starting_structure": "a measured one from the Crystallography Open Database"}, "values": {"host_band_gap_eV": 1.34, "stable_charges": null, "transition_levels": [{"charges": "+2/-2", "above_valence_band_eV": null, "below_conduction_band_eV": null}]}, "ground_state": {"method": "r²SCAN+rVV10", "program": "our DFT code", "energy_above_hull_meV_per_atom": 0, "magnetic_order": "none"}, "notes_on_the_results": {"notes": ["As the Fermi level rises through the gap, the defect's charge seems to go from +2 to −2. (+2/−2) isn't settled: at a charge of −1, its hole might trap itself in so polar a crystal, and no distortion that would trap it was calculated. Whatever that state's energy, the charges 0 and −2 cross 0.30 eV above the valence-band top and 1.05 eV below the conduction-band bottom. The charge of +2 may not be stable at all, since the state at a charge of −1 may lie lower.", "Counting from the valence-band top, the study from r²SCAN+rVV10's energies, in the same gap, has (+2/+1) at 0.20 eV; (+1/0) at 0.33 eV; (0/−2) unsettled at 0.34 eV. Not all of that study's levels are settled.", "At a charge of −2, its 6 nearest P (at first 3.26 to 3.41 Å away) move about 0.1 Å outwards. At a charge of +2, one P atom nearby moves 2.9 Å, into the empty site, and then has 2 P at 2.16 to 2.25 Å.", "These further numbers aren't settled. By HSE06's own states, at +2, +1, 0 and −2, (+2/−2) lies 0.40 eV above the valence-band top.", "The study in r²SCAN has these doubts, which the hybrid hasn't tested. Two or more of the vacancy's holes can bond the anions around it in many ways, and the search began from few of those. In our tests on cations' vacancies a wider one lowered some states by over 1 eV, and changed the stable charges of 25 of 38, mostly by adding a positive one low in the gap. So at the charges that hold that many holes the energy may be too high, and a stable charge or a level may be missing or wrong.", "The remaining notes are on the crystal's structure and ground state.", "At its size, the gap in r²SCAN+rVV10 is typically 20 to 40% too narrow, by our tests, and can be under half the real one."], "on_the_method": {"known_error": "This sort of defect wasn't checked systematically, but donors' levels deeper than 0.1 eV were 0.3 eV from measured ones on average, and anion vacancies' 0.5 eV."}}, "run_times": {"this_property": ["Our DFT code, r²SCAN single point (36 atoms, 10 k-points): 37 s on 4 vCPUs (AMD EPYC).", "Our DFT code, r²SCAN single point (36 atoms, 48 k-points): 29 s on 16 vCPUs (AMD EPYC).", "Our DFT code, r²SCAN single point with band energies, 3 runs (36 atoms, 10 k-points): from 17 s (bands at 10 k-points) to 42 s (bands at 43 k-points) on 16 vCPUs (AMD EPYC), summing to 78 s.", "Our DFT code, HSE06 single point with band energies (36 atoms, 6 k-points, bands at 3 k-points): 5.1 min on 32 vCPUs (AMD EPYC).", "Our DFT code, r²SCAN single point with band energies (36 atoms, 20 k-points, bands at 4 k-points): 21 s on 16 vCPUs (AMD EPYC).", "Our DFT code, r²SCAN DFPT Γ-point phonons, permittivity and Born charges with their ground state (36 atoms, 24 k-points, further k-points of its own for the field's response): 8.5 min on 16 vCPUs (AMD EPYC).", "pydefect, finite-size charge corrections, 21 runs: 2 to 4 s each on 4 vCPUs (AMD EPYC), summing to 58 s.", "Its runs, timed or not, include those on the perfect crystal, and the semilocal search for the defect's structures."]}}